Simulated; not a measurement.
{"series": "Single impacts of H at 5 eV on a free sheet of graphene, along the normal", "what_changes": "the aim", "about": "These values are gathered from the members' own records, and the series may have further members that aren't given here. A pair of members is compared in the methods that have both. The methods disagree on it if two put it in opposite orders, each by more than any stated margin, and it's otherwise too close to tell if one is within that margin. Signs are counted likewise. A percentage is null where the mean size is within the margin. Agreement between methods doesn't show that they're right.", "quantities": [{"quantity": "the greatest kinetic energy of any of the slab's atoms, in eV", "methods_and_checks": ["Each value is from one trajectory of a neutral atom into a slab at rest, by Born–Oppenheimer dynamics in VASP in the functional that is named. It hasn't been checked against measurements."], "members": [{"member": "a point 0.1 Å from the highest C atom", "note": "Its own record lists a doubt.", "r²SCAN": 0.66}, {"member": "point 1 of an evenly scattered sequence", "note": "Its own record lists a doubt.", "r²SCAN": 0.2}]}, {"quantity": "the potential energy at the step with the greatest force on the projectile, in eV", "methods_and_checks": ["Single points in VASP on structures from one r²SCAN trajectory for each member, counted from the slab at rest and the projectile far away. All the methods share those structures, and what an impact leaves is partly chance, so their agreement doesn't make a jump between members a trend. No such energy has been checked against a measurement."], "members": [{"member": "a point 0.1 Å from the highest C atom", "note": "Its own record lists a doubt.", "r²SCAN": 4.63, "r²SCAN+rVV10": 4.62, "PBEsol": 4.56, "RPBE": 4.85}, {"member": "point 1 of an evenly scattered sequence", "note": "Its own record lists a doubt.", "r²SCAN": 3.4, "r²SCAN+rVV10": 3.38, "PBEsol": 3.01, "RPBE": 3.52}], "agreement": {"margin": 0.2, "all methods": {"on_each_member's_sign": {"agree": 2, "disagree": 0}, "on_each_pair's_order": {"agree": 1, "disagree": 0}}, "r²SCAN+rVV10 against r²SCAN": {"on_each_member's_sign": {"agree": 2, "disagree": 0}, "on_each_pair's_order": {"agree": 1, "disagree": 0}, "mean_difference": -0.015, "mean_absolute_difference_as_percent_of_the_mean_size": 0.4, "mean_absolute_difference_in_changes_between_members_as_percent_of_their_mean_size": 0.8}, "PBEsol against r²SCAN": {"on_each_member's_sign": {"agree": 2, "disagree": 0}, "on_each_pair's_order": {"agree": 1, "disagree": 0}, "mean_difference": -0.23, "mean_absolute_difference_as_percent_of_the_mean_size": 5.7, "mean_absolute_difference_in_changes_between_members_as_percent_of_their_mean_size": 26.0}, "RPBE against r²SCAN": {"on_each_member's_sign": {"agree": 2, "disagree": 0}, "on_each_pair's_order": {"agree": 1, "disagree": 0}, "mean_difference": 0.17, "mean_absolute_difference_as_percent_of_the_mean_size": 4.2, "mean_absolute_difference_in_changes_between_members_as_percent_of_their_mean_size": 8.1}}}]}